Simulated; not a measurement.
{"formula": "CeCo3B2", "space_group": "P6/mmm", "property": "relaxed structure and ground state", "method": {"name": "AM05", "program": "VASP 6.6.1", "in_general": "The crystal is relaxed with density functional theory in VASP, a plane-wave PAW code, using AM05, a GGA functional, with spin. DFT starts from a learned potential's guess (PET-MAD or PET-OMat) where that lies near the starting structure, and from the starting structure too where the guess goes far. A few collinear magnetic orders are tried wherever a moment survives, and the relaxation keeps the starting symmetry unless such an order lowers it. All this is at 0 K, for perfectly ordered crystals, without zero-point energy, spin–orbit coupling, a Hubbard U or long-range dispersion forces. VASP gives the energies, forces and stresses, and our own optimiser moves the atoms and the cell, with the stress corrected for the finite cutoff."}, "notes": ["Ce's 4f electrons are in the valence. Functionals often place such levels poorly, and we haven't tested AM05 on them."], "structure": {"cell": {"a": 4.969, "c": 2.981}, "sites": [["Ce", "1a", 0, 0, 0], ["Co", "3g", 0.5, 0, 0.5], ["B", "2c", "1/3", "2/3", 0]], "relaxed_in": "AM05", "starting_structure": "a measured one from the Crystallography Open Database", "before_relaxation": {"space_group": "P6/mmm", "cell": {"a": 5.061, "c": 3.038}, "sites": [["Ce", "1a", 0, 0, 0], ["Co", "3g", 0.5, 0, 0.5], ["B", "2c", "1/3", "2/3", 0]]}}, "values": {"volume_Å3_per_atom": 10.62, "density_g_per_cm3": 8.82, "formation_energy_eV_per_atom": -0.546, "band_gap_eV": 0.0, "magnetic_order": "none"}, "measured": ["Measured at an unlisted temperature: a = 5.061 Å and c = 3.038 Å (Monatshefte für Chemie 104, 1623, 1973; COD 1510931). The relaxed volume is 5.4% smaller."], "notes_on_the_results": {"notes": ["Relaxed CeCo₃B₂: space group P6/mmm, 6 atoms in the primitive cell, 10.62 Å³ per atom, 8.82 g/cm³", "Neighbours: Ce has 6 B at 2.87 Å, 12 Co at 2.90 Å and 2 Ce at 2.98 Å. Co has 4 B at 2.07 Å, 4 Co at 2.48 Å and 4 Ce at 2.90 Å. B has 6 Co at 2.07 Å and 3 Ce at 2.87 Å [BCo₆Ce₃ tricapped trigonal prism].", "Formation energy: −0.546 eV per atom, from fcc Ce (space group Fm-3m), ferromagnetic hcp Co (space group P6_3/mmc) and α-rhombohedral B (space group R-3m).", "Magnetism: no moments. No lower state came from starting with parallel or opposed spins.", "Band gap (AM05): none, so it is a metal. The density of states at the Fermi level, averaged over about 0.1 eV, is 0.45 per eV per atom."]}, "run_times": {"this_calculation": ["VASP, AM05 single point, 12 runs: from 38 s (6 atoms, 588 k-points, light settings) to 23 min (12 atoms, 294 k-points, spin-polarised, light settings) on 16 vCPUs, summing to 80 min.", "The learned potential PET-OMat, finite-difference Hessian to precondition DFT's relaxation, 2 runs (6 atoms): 8 to 11 s each on 4 vCPUs (Intel Xeon).", "VASP, AM05 relaxation, 2 runs (6 atoms, 3 steps): 2.9 min (832 k-points) and 4.6 min (360 k-points) on 16 vCPUs.", "VASP, AM05 single point with band energies (6 atoms, 832 k-points, bands at 180 k-points): 2.4 min on 16 vCPUs (AMD EPYC).", "Together these used 24 vCPU-hours."]}}